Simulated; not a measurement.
{"film": "amorphous InGaZnO₄ of low density (5.24 g/cm³)", "defect": "one added H", "method": "Plane-wave PAW DFT in VASP 6.6.1, with the potentials In_d, Ga_d_GW, Zn, O and H, at 450 eV, in a periodic amorphous cell of about 72 metal atoms, made self-consistent at the one k-point (¼, ¼, ¼). Each run begins with a rough one in PBEsol, which in a charged cell gives a BRMIX warning, as it starts from neutral atoms. Every run is a single point at a structure that r²SCAN relaxed in our DFT code, in a cell that a learned potential had quenched. A defect's structure is a minimum from a search about one site. It needn't be the lowest there, nor its charge the stable one. The cell has one defect for about 100 O, and a uniform background cancels any charge. Its O are matched to the perfect film's by the least movement, which also names any vacant site, and a distance from the defect is from the nearest of that site and its H. r²SCAN and LAK are meta-GGAs, and HSE06 is a screened hybrid. A quadrupole coupling, as NMR sees it, is C_Q = eQV_zz/h, where V_zz is the largest principal value in size of the electric field gradient at the nucleus, with the atoms at rest and no spin. η is that tensor's asymmetry, from 0 to 1, and near 1 the sign of C_Q means little. Q is 2.85783 for ²H, −25.58 for ¹⁷O, 772 for ¹¹⁵In, 107 for ⁷¹Ga and 122 for ⁶⁷Zn, in mb (Pyykkö, Mol. Phys. 116, 1328, 2018), the last good to 8%. The cores are frozen, so their polarisation is left out. The atoms described are any H, any hydroxyl's O, the nearest metal to any H on metal and, where electrons are trapped, the nearby metal or pair of metals whose spheres gain most s electrons in r²SCAN. Beside an H, those must also match the metals that hold the electrons in our DFT code. If that leaves no O or no metal, the most changed one is added, which is that within 4 Å whose 1s level the defect moves most, up or down. In, Ga and Zn count as bonded to O within 2.65, 2.35 and 2.5 Å, and to H within 2.45, 2.2 and 2.25, and H to O within 1.3.", "film's_making": "The film is modelled by 8 cubic, periodic and stoichiometric cells of 168 atoms, with no surface and no hydrogen of their own. A learned potential cooled each from a melt, at 10 K/ps from 1,900 to 700 K, in a swollen box that it then released, which left it less dense, with wider voids. r²SCAN relaxed the cells to zero pressure, though a cube keeps a shear stress of about 1 GPa, and aged them: it put a vacancy (neutral, and +2) or a proton at each O, or a hydride beside each metal atom, relaxed, undid that and relaxed again, and kept any form that was over 0.04 eV lower with no O–O or metal–metal bond. A wider search can still find lower ones. A sputtered or ALD film isn't made so, and its structure may differ.", "known_errors": "Against PySCF's r²SCAN with all electrons in 11 small molecules, the gradients at In, Ga and Zn were on average 10 to 12% too small with the usual potentials, and 2 to 4% with semicore ones, which free the next s and p shells. With either they were about 4% too small at O, and 3% too large at H. In four cells of amorphous InGaZnO₄, semicore potentials raised In's by 10%, Ga's by 9% and Zn's by 4%. No value here is corrected for that. In five defects' cells with the usual potentials, a cutoff of 600 eV or four k-points moved an element's in r²SCAN by under 1% on average. No larger cell was tried, and no second code has repeated a film.", "lab_check": "Against seven measured couplings of Zn, Ga and O in crystalline oxides and hydroxides, r²SCAN's median miss was 20%, which misses our bar of 15%, LAK's 20% and HSE06's 18%. r²SCAN's were 20 to 26% too small at three Ga, 43% at the one Zn, and up to 17% too large at three O. With semicore potentials, which we tried afterwards, its median miss was 18%. We found none at In or H, or in a film.", "series": "Quadrupole couplings: added H atoms in amorphous InGaZnO₄ of low density (5.24 g/cm³)", "cell": {"name": "cell 5, site 98", "atoms_with_no_defect": "In24 Ga24 Zn24 O96", "side_Å": 13.19, "film's_density_g/cm³": 5.24}, "charge": "+1", "hydrogen_is": "a hydroxyl", "atoms_within_4_Å_of_the_defect_or_described_below,_by_their_numbers_in_this_cell,_xyz_in_Å": "H 168: 0.00 0.00 0.00; O 159: -0.24 -0.86 0.38; O 160: 1.75 0.18 -1.41; Ga 46: 1.10 -2.14 0.06; In 0: -2.26 -1.23 -0.35; Zn 60: 0.58 -1.04 -2.46; O 88: -2.73 0.71 0.40; Ga 47: 2.86 0.27 0.07; O 105: -1.37 -1.20 -2.27; O 134: 2.70 -1.54 0.64; O 128: -0.82 2.31 -2.08; Zn 71: -2.20 1.01 2.39; Zn 59: -2.54 1.99 -1.12; O 161: 1.02 -2.81 -1.68; O 79: 2.93 1.55 1.35; O 74: 0.40 3.55 0.41; O 167: 0.57 -3.41 1.23; Ga 29: 0.35 3.55 -1.43; O 132: -1.04 2.52 2.72; O 111: 2.13 2.96 -1.60", "nuclei": [{"nucleus": "²H of atom 168", "is": "a hydroxyl's H", "neighbours_(and_how_many_O_each_metal_has)": "nearest O at 0.969 and 2.25 Å; its O has Ga at 1.88 Å (4 O), In at 2.18 Å (6 O)", "C_Q_MHz": {"r²SCAN": 0.288, "LAK": 0.288, "HSE06": 0.289}, "η": {"r²SCAN": 0.06, "LAK": 0.06, "HSE06": 0.06}}, {"nucleus": "¹⁷O of atom 159", "is": "a hydroxyl's O", "neighbours_(and_how_many_O_each_metal_has)": "Ga at 1.88 Å (4 O), In at 2.18 Å (6 O); H at 0.969 Å", "from_the_defect_Å": 0.97, "in_the_perfect_film": "Ga at 1.80 Å (4 O), In at 2.06 Å (5 O), Zn at 2.19 Å (5 O)", "moved_from_there_Å": 0.47, "in_the_perfect_film_in_r²SCAN": {"C_Q_MHz": -3.4, "η": 0.75}, "C_Q_MHz": {"r²SCAN": -6.64, "LAK": -6.85, "HSE06": -6.61}, "η": {"r²SCAN": 0.84, "LAK": 0.74, "HSE06": 0.87}}, {"nucleus": "⁷¹Ga of atom 46", "is": "the most changed metal within 4 Å", "neighbours": "O at 1.81, 1.81, 1.86 and 1.88 Å; nearest metal Zn at 2.79 Å", "from_the_defect_Å": 2.4, "in_the_perfect_film": "O at 1.80, 1.82, 1.83 and 1.90 Å; nearest metal Zn at 2.63 Å", "moved_from_there_Å": 0.06, "in_the_perfect_film_in_r²SCAN": {"C_Q_MHz": -13.5, "η": 0.68}, "C_Q_MHz": {"r²SCAN": 9.9, "LAK": 10.1, "HSE06": 10.5}, "η": {"r²SCAN": 0.85, "LAK": 0.83, "HSE06": 0.85}}], "other_atoms_within_4_Å": {"columns": "the atom (and its neighbours), its distance from the defect in Å, C_Q in MHz in the perfect film in r²SCAN, the same here in r²SCAN, LAK and HSE06, and η here in r²SCAN", "rows": ["O 160 (InGaZn) 2.25 -4.18 5.21 4.81 5.45 0.71", "In 0 (6 O, was 5 O) 2.60 -244 244 241 257 0.98", "Zn 60 (4 O, was 5 O) 2.73 19.5 14.5 14.8 14.9 0.89", "O 88 (In2Zn2) 2.85 -1.93 -1.93 -1.83 -1.99 0.58", "Ga 47 (4 O) 2.87 -21.6 -18.5 -18.7 -19.3 0.44", "O 105 (InGaZn, was In2GaZn) 2.91 2.13 4.11 3.79 4.35 0.09", "O 134 (Ga2Zn) 3.17 4.62 4.92 4.53 5.11 0.53", "O 128 (GaZn2) 3.21 4.59 4.66 4.21 4.85 0.41", "Zn 71 (4 O) 3.40 20.4 19.3 19.7 19.9 0.44", "Zn 59 (5 O) 3.42 17.9 17.1 17.5 17.3 0.49", "O 161 (InGaZn2) 3.43 -3.07 -3.37 -3.27 -3.51 0.69", "O 79 (In2Ga) 3.58 5.60 5.54 5.07 5.78 0.59", "O 74 (InGa2) 3.60 5.44 5.25 4.80 5.51 0.28", "O 167 (InGa2) 3.67 5.79 5.97 5.51 6.20 0.26", "Ga 29 (4 O) 3.85 13.4 14.1 14.2 14.7 0.55", "O 132 (Ga2Zn) 3.85 5.51 5.48 5.06 5.67 0.65", "O 111 (InGa2) 3.98 4.05 4.11 3.85 4.26 0.72"]}, "run_times": ["r²SCAN ground state, with core levels and field gradients, in VASP, 2 runs (168 to 169 atoms): 654 to 764 s each on 16 vCPUs (Intel Xeon).", "LAK ground state, with core levels and field gradients, in VASP (169 atoms): 719 s on 16 vCPUs (AMD EPYC).", "HSE06 ground state, with core levels and field gradients, in VASP (169 atoms): 3,527 s on 16 vCPUs (AMD EPYC)."]}